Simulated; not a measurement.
{"material": "C2/m Ni₃Sn₄(100) on P6₃/mmc Ru(10-10)", "family": "joints between two conductors", "design": {"substrate": "Ru", "film": "Ni3Sn4", "fit": 1}, "method": "One abrupt interface between two stoichiometric slabs in vacuum, at 0 K, with the film strained to the substrate. Indices are on the axes of each space group's standard setting. Each crystal was relaxed beforehand in r²SCAN+rVV10 in VASP. The learned potential PET-MAD ranked its faces and endings, and with D3 chose the arrangement, and but for magnetic metals and some other magnets set the film's thinning and inner displacements and each slab's far face, which DFT holds as they are. r²SCAN+rVV10 in our DFT code (PAW, 480 eV, dipole correction) relaxed up to 6 Å on each side of the interface, and the same atoms of each slab alone, for up to three pairs of endings. The values are those of the pair with the highest work of separation less the cost of its two cuts, which is the potential's less what the bare slabs gain in DFT.", "check_against_measurements": {"summary": "The works were compared with published values for 30 pairs. The 6 pairs of solid elements, whose values rest on estimated surface energies, were 0.27 J/m² off (root mean square), but the 24 of a metal on a carbide, nitride or boride, mostly measured as liquid drops and then raised by 28% (the median by which the solid metals' calculated surface energies exceed their liquids' measured surface tensions), were 1.3 J/m² too high on average, and their differences hardly beat predicting none (1.15 against 1.26 J/m²). The work functions of 41 faces, nearly all of elements, were 0.31 eV off, and 0.11 eV too low on average. Works between other compounds, and the distance, are unchecked. About a fifth of the library was added after this comparison: most of its magnets, ordered alloys and semimetals, every crystal of over 24 atoms, and those with Pr, Nd or a noble gas.", "properties": {"work of separation": {"bar": "missed, with an error in a change of 1.18 J/m², against a bar of 0.45 and 1.44 for predicting no change", "least_change_taken_as_resolved": "1.45 J/m²"}, "contact potential": {"bar": "missed, with an error in a change of 0.41 eV, against a bar of 0.30 and 0.82 for predicting no change", "least_change_taken_as_resolved": "0.45 eV"}}}, "warnings": ["Nothing tests how far the two crystals would react in time, or whether this interface could be grown. Other faces, endings or oxygen contents can give very different values."], "caution": "Some of these results are doubtful; see the notes after them.", "substrate": {"formula": "Ru", "space_group": "P6_3/mmc", "lattice_lengths_A": [2.699, 2.699, 4.267], "face": "(10-10)", "cells_in_the_ending": 1, "outer_planes_before_relaxing": "Ru, Ru at 0.8 Å, Ru at 2.3 Å", "bare_work_function_eV": 4.9}, "film": {"formula": "Ni3Sn4", "space_group": "C2/m", "lattice_lengths_A": [12.135, 4.041, 5.201], "face": "(100)", "cells_in_the_ending": 1, "outer_planes_before_relaxing": "Ni, Sn at 0.8 Å, Sn at 2.0 Å, Ni at 2.5 Å", "on_the_relaxed_bare_face": "each element's outermost atom lies at a depth of 0.0 Å for Ni and 0.4 Å for Sn", "note": "The lattice lengths are the unstrained crystal's, and the bare levels the strained film's.", "bare_work_function_eV": 4.37}, "fit": "4 cells of Ni₃Sn₄(100) on 7 of Ru(10-10), with [001] along [1-21-3], in 80.6 Å² and 126 atoms; the film is strained by −1.2% and −2.9% in the plane and +2.0% along its normal", "values": {"work_of_separation_J_per_m2": 3.76, "shortest_distance_across_A": 2.32, "contact_potential_eV": -0.53}, "standard_errors": {}, "definitions": {"work_of_separation_J_per_m2": "The energy to part the interface into two relaxed slabs, with the film still strained.", "shortest_distance_across_A": "The shortest distance between an atom of the substrate and one of the film.", "contact_potential_eV": "The film's work function less the substrate's, on the bare faces that join."}, "search": ["the learned potential PET-MAD, with D3's dispersion, relaxed 30 placings of 3 pairs of endings, and has a work of separation of 3.70 J/m² for this one", "Ru ends, before relaxing and in one cell of its face, in Ru, Ru at 0.8 Å, Ru at 2.3 Å", "Ni₃Sn₄ ends, before relaxing and in one cell of its face, in Ni, Sn at 0.8 Å, Sn at 2.0 Å, Ni at 2.5 Å"], "other_endings": ["in the same DFT with Ni₃Sn₄ ending in Sn, Ni at 0.5 Å, Ni at 1.3 Å, Sn at 1.8 Å, which ranks 0.33 J/m² behind: contact potential −0.43 eV and work of separation 3.33 J/m², with a bare work function of 4.47 eV for Ni₃Sn₄ and Ni–Ru nearest across (its joined cell's furthest atom, of Ni, moved 2.60 Å; less sure, for a rearranged joined cell)", "in the same DFT with Ni₃Sn₄ ending in Sn, Ni at 0.8 Å, Sn at 1.7 Å, Sn at 2.9 Å, which ranks 0.60 J/m² behind: contact potential −0.42 eV and work of separation 3.07 J/m², with a bare work function of 4.48 eV for Ni₃Sn₄ and Ni–Ru nearest across (its joined cell's furthest atom, of Sn, moved 1.58 Å; less sure, for a rearranged joined cell and the start of a reaction or of mixing)"], "bonding": "shortest distance across 2.32 Å (Ni–Ru, the film's atom first); contacts within 1.17 times their covalent radii and 0.7 Å of both atoms' shortest: Ni–Ru 21.1 per nm² at 2.32–2.94 Å, Sn–Ru 17.4 per nm² at 2.51–3.29 Å", "structure": {"cell_A": [[2.699, 4.267, 0.0], [-13.496, 8.534, 0.0], [0.0, 0.0, 35.84]], "symbols": "Ru Ru Ru Ru Ru Ru Ru Ru Ru Ru Ru Ru Ru Ru Ru Ru Ru Ru Ru Ru Ru Ru Ru Ru Ru Ru Ru Ru Ru Ru Ru Ru Ru Ru Ru Ru Ru Ru Ru Ru Ru Ru Ru Ru Ru Ru Ru Ru Ru Ru Ru Ru Ru Ru Ru Ru Ru Ru Ru Ru Ru Ru Ru Ru Ru Ru Ru Ru Ru Ru Sn Sn Ni Ni Sn Sn Ni Sn Sn Ni Ni Sn Sn Ni Sn Sn Ni Ni Sn Sn Ni Sn Sn Ni Ni Sn Sn Ni Sn Sn Ni Ni Sn Sn Ni Sn Sn Ni Ni Sn Sn Ni Sn Sn Ni Ni Sn Sn Ni Sn Sn Ni Ni Sn Sn Ni", "substrate_atoms": 70, "positions_from_the_learned_potential_A": [[-10.8, 7.46, 6.88], [-9.45, 9.6, 7.54], [-9.45, 11.73, 9.06], [-10.8, 9.6, 9.83], [-10.8, 7.47, 11.42], [-9.45, 9.6, 12.18], [-9.47, 11.73, 13.74], [-10.82, 9.59, 14.49], [-10.82, 7.43, 15.95], [-9.44, 9.49, 16.69], [-8.1, 7.46, 6.88], [-6.75, 9.6, 7.54], [-9.45, 7.47, 9.06], [-8.1, 9.6, 9.83], [-8.1, 7.47, 11.42], [-6.74, 9.6, 12.17], [-9.45, 7.46, 13.72], [-8.08, 9.59, 14.47], [-8.06, 7.46, 15.92], [-6.78, 9.67, 16.9], [-2.7, 7.46, 6.88], [-4.05, 5.33, 7.54], [-4.05, 7.47, 9.06], [-5.4, 5.33, 9.83], [-2.7, 7.47, 11.42], [-4.06, 5.33, 12.19], [-4.05, 7.47, 13.76], [-5.42, 5.34, 14.55], [-2.7, 7.51, 16.09], [-4.06, 5.35, 16.82], [-5.4, 7.46, 6.88], [-6.75, 5.33, 7.54], [-6.75, 7.47, 9.06], [-8.1, 5.33, 9.83], [-5.4, 7.47, 11.42], [-6.75, 5.33, 12.19], [-6.73, 7.45, 13.72], [-8.11, 5.33, 14.53], [-5.39, 7.49, 16.03], [-6.75, 5.38, 16.99], [-2.7, 3.2, 6.88], [-1.35, 5.33, 7.54], [-4.05, 3.2, 9.06], [-2.7, 5.33, 9.83], [-2.7, 3.2, 11.42], [-1.35, 5.34, 12.19], [-4.07, 3.21, 13.76], [-2.71, 5.34, 14.54], [-2.68, 3.22, 16.03], [-1.31, 5.38, 16.71], [-10.8, 11.73, 6.88], [-12.14, 9.6, 7.54], [1.35, 3.2, 9.06], [-0.0, 1.06, 9.83], [-10.8, 11.73, 11.42], [-12.15, 9.6, 12.18], [1.37, 3.2, 13.77], [0.01, 1.06, 14.57], [-10.8, 11.7, 16.06], [-12.11, 9.5, 16.96], [0.0, 3.2, 6.88], [-1.35, 1.06, 7.54], [-1.35, 3.2, 9.06], [-0.0, 5.33, 9.83], [-0.0, 3.2, 11.42], [-1.34, 1.07, 12.19], [-1.32, 3.21, 13.75], [0.03, 5.35, 14.52], [0.0, 3.19, 16.04], [-1.35, 1.09, 16.86], [-9.55, 9.23, 28.96], [-9.04, 6.31, 28.01], [-7.66, 8.49, 27.21], [-10.13, 8.32, 26.46], [-8.76, 10.47, 25.98], [-8.3, 7.48, 24.82], [-10.69, 7.42, 23.92], [-10.41, 11.63, 23.07], [-9.93, 8.69, 21.94], [-8.55, 10.85, 21.39], [-11.05, 10.71, 20.68], [-8.98, 6.28, 20.0], [-9.23, 9.83, 19.17], [-8.12, 7.7, 18.24], [0.57, 2.83, 28.96], [-12.41, 8.44, 28.01], [-11.03, 10.62, 27.21], [-0.01, 1.92, 26.46], [1.36, 4.07, 25.98], [-11.67, 9.61, 24.82], [-0.57, 1.02, 23.92], [-0.3, 5.21, 23.02], [0.19, 2.24, 21.91], [1.58, 4.38, 21.3], [-0.91, 4.15, 20.64], [-12.42, 8.67, 19.76], [1.12, 3.24, 18.65], [-10.6, 7.62, 18.34], [-2.81, 4.96, 28.96], [-2.29, 2.04, 28.01], [-0.91, 4.22, 27.21], [-3.38, 4.05, 26.46], [-2.01, 6.21, 25.98], [-1.55, 3.21, 24.82], [-3.95, 3.16, 23.92], [-3.64, 7.36, 23.02], [-3.2, 4.39, 21.89], [-1.82, 6.56, 21.26], [-4.3, 6.43, 20.6], [-2.24, 1.95, 19.92], [-2.57, 5.43, 19.05], [-1.35, 3.35, 18.18], [-6.18, 7.1, 28.96], [-5.67, 4.18, 28.01], [-4.29, 6.35, 27.21], [-6.75, 6.18, 26.46], [-5.39, 8.34, 25.98], [-4.92, 5.35, 24.82], [-7.32, 5.29, 23.92], [-7.02, 9.46, 23.06], [-6.51, 6.48, 21.9], [-5.15, 8.65, 21.29], [-7.62, 8.45, 20.7], [-5.68, 4.45, 19.57], [-5.67, 7.6, 18.7], [-3.89, 3.19, 18.26]], "relaxed_positions_A": [[-10.8, 7.46, 6.88], [-9.45, 9.6, 7.54], [-9.45, 11.73, 9.06], [-10.8, 9.6, 9.83], [-10.8, 7.47, 11.42], [-9.45, 9.6, 12.17], [-9.47, 11.73, 13.75], [-10.82, 9.59, 14.51], [-10.82, 7.44, 15.95], [-9.44, 9.52, 16.7], [-8.1, 7.46, 6.88], [-6.75, 9.6, 7.54], [-9.45, 7.47, 9.06], [-8.1, 9.6, 9.83], [-8.1, 7.47, 11.42], [-6.74, 9.6, 12.17], [-9.45, 7.47, 13.73], [-8.08, 9.59, 14.48], [-8.07, 7.46, 15.92], [-6.78, 9.67, 16.9], [-2.7, 7.46, 6.88], [-4.05, 5.33, 7.54], [-4.05, 7.47, 9.06], [-5.4, 5.33, 9.83], [-2.7, 7.47, 11.42], [-4.05, 5.33, 12.19], [-4.06, 7.48, 13.76], [-5.41, 5.34, 14.56], [-2.69, 7.51, 16.09], [-4.06, 5.35, 16.83], [-5.4, 7.46, 6.88], [-6.75, 5.33, 7.54], [-6.75, 7.47, 9.06], [-8.1, 5.33, 9.83], [-5.4, 7.47, 11.42], [-6.75, 5.33, 12.18], [-6.73, 7.46, 13.73], [-8.1, 5.34, 14.54], [-5.37, 7.51, 16.02], [-6.78, 5.4, 16.99], [-2.7, 3.2, 6.88], [-1.35, 5.33, 7.54], [-4.05, 3.2, 9.06], [-2.7, 5.33, 9.83], [-2.7, 3.2, 11.42], [-1.35, 5.34, 12.19], [-4.06, 3.21, 13.76], [-2.71, 5.35, 14.55], [-2.69, 3.22, 16.03], [-1.33, 5.37, 16.72], [-10.8, 11.73, 6.88], [-12.14, 9.6, 7.54], [1.35, 3.2, 9.06], [-0.0, 1.06, 9.83], [-10.8, 11.73, 11.42], [-12.15, 9.6, 12.18], [1.36, 3.2, 13.77], [0.01, 1.06, 14.57], [-10.82, 11.7, 16.06], [-12.11, 9.51, 16.93], [0.0, 3.2, 6.88], [-1.35, 1.06, 7.54], [-1.35, 3.2, 9.06], [-0.0, 5.33, 9.83], [-0.0, 3.2, 11.42], [-1.34, 1.07, 12.19], [-1.33, 3.21, 13.76], [0.03, 5.35, 14.53], [-0.02, 3.19, 16.05], [-1.35, 1.09, 16.85], [-9.58, 9.18, 28.98], [-9.06, 6.26, 28.02], [-7.68, 8.44, 27.22], [-10.15, 8.27, 26.47], [-8.79, 10.43, 25.99], [-8.32, 7.43, 24.84], [-10.72, 7.37, 23.93], [-10.44, 11.59, 23.08], [-9.96, 8.65, 21.95], [-8.57, 10.81, 21.42], [-11.07, 10.68, 20.66], [-9.0, 6.28, 20.03], [-9.21, 9.78, 19.19], [-8.12, 7.65, 18.23], [0.54, 2.78, 28.98], [-12.44, 8.4, 28.02], [-11.06, 10.57, 27.22], [-0.03, 1.87, 26.47], [1.34, 4.03, 25.99], [-11.69, 9.56, 24.84], [-0.6, 0.97, 23.93], [-0.31, 5.16, 23.04], [0.18, 2.19, 21.91], [1.56, 4.35, 21.31], [-0.9, 4.14, 20.63], [-12.44, 8.65, 19.74], [1.1, 3.23, 18.62], [-10.61, 7.58, 18.33], [-2.83, 4.91, 28.98], [-2.32, 1.99, 28.02], [-0.94, 4.17, 27.22], [-3.4, 4.0, 26.47], [-2.04, 6.16, 25.99], [-1.57, 3.16, 24.84], [-3.97, 3.11, 23.93], [-3.66, 7.32, 23.04], [-3.2, 4.35, 21.91], [-1.84, 6.54, 21.29], [-4.31, 6.4, 20.61], [-2.24, 1.94, 19.94], [-2.57, 5.43, 19.06], [-1.38, 3.32, 18.17], [-6.2, 7.05, 28.98], [-5.69, 4.13, 28.02], [-4.31, 6.3, 27.22], [-6.78, 6.13, 26.47], [-5.41, 8.29, 25.99], [-4.95, 5.3, 24.84], [-7.34, 5.24, 23.93], [-7.04, 9.4, 23.08], [-6.52, 6.43, 21.91], [-5.16, 8.61, 21.3], [-7.62, 8.42, 20.71], [-5.69, 4.44, 19.57], [-5.66, 7.62, 18.68], [-3.89, 3.2, 18.26]], "largest_force_eV_per_A": 0.022}, "notes_on_the_results": {"warnings": ["The joined cell has rearranged, moving an atom of Ni in Ni₃Sn₄ by 2.5 Å, and another search could end elsewhere.", "Alone, the slab of Ni₃Sn₄ has rearranged, moving an atom of Ni by 2.5 Å. Its bare levels are that slab's, and the work is measured against it."]}, "run_times": ["structure search with the learned potential PET-MAD and D3 (126 atoms): 391 s on 16 vCPUs (AMD EPYC).", "r²SCAN+rVV10 relaxation of a slab in our DFT code, 7 runs (56 to 126 atoms): 91 to 879 s each on 16 vCPUs (AMD EPYC, Intel Xeon).", "r²SCAN+rVV10 single point of a slab in our DFT code, 7 runs (56 to 126 atoms): 49 to 309 s each on 16 vCPUs (AMD EPYC)."]}